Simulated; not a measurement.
{"formula": "Y6RuO12", "space_group": "R-3", "property": "surface energy and work function", "of": {"face": "(1 0 -1 1)", "termination": "O, with YO at 0.20 Å beneath it as cut"}, "method": {"name": "r²SCAN on a slab", "program": "dft", "known_error": "In our r²SCAN tests on four faces of Fe and Ni, work functions were 0.25 to 1.0 eV too low, and Fe's mean surface energy matched measurement; other magnets' are untested."}, "notes": ["The slab was started in the crystal's magnetic order, and no other was tried at the face.", "The surface stress is rough: in our test on one face of a metal, it went from 0.8 to 1.9 N/m with the mesh and the thickness.", "The moments are sizes, for each element's outermost atoms, however deep those lie. Each is within a sphere whose radius is about 0.4 of its atom's shortest bond, so a change in that bond at the face changes the value by that alone.", "The cut breaks 19.7 Y–O (2.27 to 2.35 Å) bonds per nm², for the two new faces together.", "The slab is bare and stoichiometric. A learned potential (PET-OMat) chose its cut and starting positions, from which r²SCAN relaxed it. A reconstruction may have been missed, and no other thickness was tried.", "The remaining notes are on the crystal's structure and ground state.", "r²SCAN can choose the wrong magnetic order, or give one to a crystal that really has none."], "caution": "Some of these results are doubtful; see the notes after them.", "values": {"surface_energy_J_per_m2": 1.39, "work_function_eV": null, "tensile_surface_stress_averaged_over_directions_N_per_m": -0.8, "outer_atoms_move_out_from_slab_middle_A": {"O": 0.06}, "moment_within_spheres_of_topmost_atoms_μB": {"Ru": 1.58}, "their_moment_within_spheres_in_the_crystal_μB": {"Ru": 1.1}}, "structure": {"cell": {"a": 9.736, "c": 9.324}, "sites": [["Y", "18f", 0.0433, 0.2555, 0.6446], ["Ru", "3a", 0, 0, 0], ["O", "18f", 0.0328, 0.2241, 0.401], ["O", "18f", 0.0406, 0.1848, 0.889]], "relaxed_in": "r²SCAN", "starting_structure": "a calculated one from the Alexandria database", "slab": {"atoms": 38, "thickness_A": 12.6, "surface_cell": {"a": 6.4, "b": 6.41, "gamma": 81.6}}}, "ground_state": {"method": "r²SCAN", "program": "dft", "energy_above_hull_meV_per_atom": 14, "magnetic_order": "ferromagnetic", "kind_of_order_is_decided_in_this_method": false}, "notes_on_the_results": {"notes": ["The crystal has next to no gap, but the slab has one of 0.55 eV, and its Fermi level is taken at the middle of that. So its levels are unreliable, and aren't given as values.", "The remaining notes are on the crystal's structure and ground state.", "The magnetic order is undecided, since the lowest states are too close to rank with confidence.", "A distortion to a lower symmetry strains the crystal by up to 0.7% and shifts atoms by up to 0.04 Å, which is averaged out in the structure that is given.", "Without a U, the gap in r²SCAN of a compound with moments on an open d shell can be several times too narrow.", "The ground state leaves out spin–orbit coupling, which is strong on Ru, and can change or remove the moments, and with them the order and any gap."]}, "run_times": {"this_property": ["The learned potential PET-OMat, first guess at the structure, which DFT may not use (19 atoms): 12 s on 4 vCPUs (Intel Xeon).", "The learned potential PET-OMat, screening and relaxations of candidate slabs, 5 runs: from 7 s (at most 96 atoms) to 5.0 min (at most 96 atoms, 13 faces) on 16 vCPUs (AMD EPYC), summing to 11 min.", "r²SCAN relaxation in a fixed cell, 4 runs (spin-polarised, cell with vacuum): from 3.1 min (38 atoms, 36 k-points, 11 steps) to 11 min (114 atoms, 12 k-points, 11 steps) on 16 vCPUs (AMD EPYC), summing to 27 min.", "r²SCAN single point, 7 runs (spin-polarised): from 89 s (19 atoms, 756 k-points) to 8.1 min (114 atoms, 27 k-points, cell with vacuum) on 16 vCPUs (AMD EPYC), summing to 29 min.", "r²SCAN single point with band energies, 2 runs (spin-polarised, cell with vacuum): 3.0 min (38 atoms, 81 k-points, bands at 20 k-points) and 7.0 min (76 atoms, 36 k-points, bands at 14 k-points) on 16 vCPUs (AMD EPYC).", "Together these used 20 vCPU-hours.", "These runs were for 4 cuts of its faces together."]}}